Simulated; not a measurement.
{"formula": "LaPd2Zn", "space_group": "Pnma", "property": "plasma frequency and Fermi velocity", "method": {"name": "r²SCAN", "program": "The DFT code and BoltzTraP2 26.3.1", "known_error": "In our tests on 28 metals, its plasma frequencies missed the measured ones by 13% in the median and were mostly too high, most of all in the magnets Fe and FeSn, at 1.7 and 2.6 times the measured."}, "notes": ["BoltzTraP2 interpolated the bands from 5577 irreducible k-points. The sums over the Fermi surface are at 300 K, without spin–orbit coupling. The plasma frequency is Drude's, unscreened. All electrons are taken to have one mean free path λ, which isn't calculated. Correlations that make electrons heavier are left out."], "caution": "The crystal's structure or ground state is in some doubt; see the notes after the results.", "values": {"plasma_frequency_eV": 3.33, "rms_fermi_velocity_1e5_m_per_s": 3.94, "resistivity_times_mean_free_path_1e-16_ohm_m2": 20.0, "lowest_plasma_frequency_eV": 3.01, "highest_plasma_frequency_eV": 3.68, "resistivity_times_mean_free_path_along_best_axis_1e-16_ohm_m2": 17.3, "resistivity_times_mean_free_path_along_worst_axis_1e-16_ohm_m2": 23.6}, "structure": {"cell": {"a": 7.51, "b": 7.118, "c": 5.834}, "sites": [["La", "4c", 0.031, 0.25, 0.1446], ["Pd", "8d", 0.1772, 0.0521, 0.5874], ["Zn", "4c", 0.3812, 0.25, 0.8495]], "relaxed_in": "r²SCAN", "starting_structure": "a calculated one from the Alexandria database"}, "ground_state": {"method": "r²SCAN", "program": "dft", "energy_above_hull_meV_per_atom": 15, "magnetic_order": "none"}, "notes_on_the_results": {"notes": ["The plasma frequency is 3.68 eV along b, 3.26 along c and 3.01 along a, with a root mean square of 3.33. On their own k-mesh, these sums have 0.53 states per eV and atom at the Fermi level.", "The resistivity times λ is 17.3 × 10⁻¹⁶ Ω m² along b, 19.9 along c and 23.6 along a, with a harmonic mean of 20.0.", "The remaining notes are on the crystal's structure and ground state.", "Another structure of this formula, one from Alexandria in space group R-3m, lies 6 meV per atom below the crystal."]}, "run_times": {"this_property": ["r²SCAN single point with band energies, 19 runs (16 atoms, 160 k-points): from 18 s (bands at 54 k-points) to 1.8 min (bands at 797 k-points) on 16 vCPUs (Intel Xeon), summing to 21 min.", "BoltzTraP2, band interpolation and Boltzmann transport, 5 runs (16 atoms, 8 bands): from 3 s (54 irreducible k-points) to 19 s (1,971 irreducible k-points) on 4 vCPUs (AMD EPYC), summing to 36 s.", "BoltzTraP2, band interpolation and Boltzmann transport (16 atoms, 8 bands, 5,577 irreducible k-points): 98 s on 32 vCPUs (AMD EPYC).", "Together these used 6.5 vCPU-hours."]}}